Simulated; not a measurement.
{"material": "amorphous SiO₂/largely crystalline HfO₂ with an oxide layer of 75% Ba and 25% B", "family": "dipole layers between amorphous silica and largely crystalline hafnia", "design": {"dopant": "B", "codopant": "Ba", "share": 75}, "added_cations_1e14_per_cm2": {"B": 1.81, "Ba": 5.44}, "method": "Learned potentials made this structure. NEP89 quenched the two films, and PET-MAD relaxed them, and then, with every mass set to 25 u, melted the middle of the stack at 5000 K, held it at 3200 K for 4.5 ps, cooled it to 1400 K in 9 ps and then to 100 K, and relaxed it. r²SCAN at 500 eV (PAW, Γ point, dipole correction) then relaxed it for up to 12 steps, towards 0.12 eV/Å. Atoms tagged 0 stayed where the potentials put them, and those tagged 2 moved as one body. The undoped stacks' and crystalline oxides' values were calculated beforehand in the DFT code, with the same PAW files. A threshold shift is the vacuum step of a blank, which is the same stack with a layer of HfO₂, less this stack's.", "check_against_measurements": "This method missed its check: for six elements, differences between mean shifts were 0.32 V off, where 0.25 was allowed and predicting no change gives 0.44. That supports a large change's direction, and not its size. The other quantities are unchecked. No measured shift was compared for B. No measured shift was compared for Ba.", "limits": "There is no silicon channel, gate metal or fixed charge, and the layer was put at the interface by hand. The potentials have no explicit long-range electrostatics. PET-MAD's energies favour large dipoles more than r²SCAN's do, so it probably exaggerates differences between layers. The slab's free faces can set its gap. The melt's height is fixed by an assumed volume for each oxide, which the added thickness mostly repeats.", "note": "This is one small glass. Its step scatters from glass to glass by 0.6 to 1.2 V, depending on the layer, so only the mean of many is a prediction. A state's shares are as the DFT code divides it among the atoms, and another division would give other shares.", "zero_of_the_shifts": "The blank only adds HfO₂ to HfO₂, which should shift nothing, yet its vacuum step lies 0.26 ± 0.05 V from that of the stack with no layer, for an unknown cause. So the zero of these shifts is unsure by about that much, and those from the blank were mostly more negative than the measured ones.", "threshold_shift_of_all_cells_V": {"mean": -1.201, "standard_error": 0.093, "cells": 127, "mean_from_the_stack_with_no_layer": -0.94}, "r2SCAN": {"vacuum_step_hafnia_less_silica_eV": -2.567, "slab_gap_eV": 2.862, "highest_filled_state_shares": {"O": 0.95, "Si": 0.02, "Hf": 0.0, "Ba": 0.03, "B": 0.0}, "lowest_empty_state_shares": {"O": 0.41, "Si": 0.0, "Hf": 0.59, "Ba": 0.0, "B": 0.0}, "threshold_shift_V": 0.997, "largest_force_left_eV_per_angstrom": 0.23, "dopants": {"B": {"effective_coordination_number": 2.88, "oxygen_bond_angstrom": 1.375, "share_of_its_oxygens_on_Si": 0.0, "share_of_its_oxygens_on_Hf": 0.83}, "Ba": {"effective_coordination_number": 5.52, "oxygen_bond_angstrom": 2.742, "share_of_its_oxygens_on_Si": 0.67, "share_of_its_oxygens_on_Hf": 0.43}}, "Si_O_Si_bridges": 43, "oxygens_on_one_Si": 11, "O_O_bonds": 0}, "structure_from_the_learned_potentials": {"cell_angstrom": [10.5, 10.5, 29.0], "elements": "O Si Si O O Si Si O O Si O O O O O O Si Si O O O O O Si O O O O O Si O O Si Si Si O O O O O Si O Si O O Si O Si O O O O O O Si Si Si O Si O Si O O O O O Si Si Si O O O O O O O Hf O O Hf Hf O Hf O Hf O O Hf O O O Hf O O Hf O Hf O O Hf O O O O Hf O O O Hf Hf O O O Hf O Hf O Hf O O O Hf O Hf O Hf O O O Hf O O Hf O O Hf O Hf O O O Hf O O Ba B O O O O Ba Ba O Ba B O O O Ba Ba O", "tags": "01110110100100100000110011110000010110001101001101000110001101001101100012212112121121211212222111121122221221122221211121122112121112212211212211111111111111111", "positions_angstrom": [[3.617, 1.126, 7.157], [2.462, 1.088, 15.772], [6.693, 10.167, 10.717], [7.358, 0.401, 9.435], [2.63, 7.328, 5.33], [6.87, 4.703, 10.672], [3.737, 0.926, 11.012], [6.095, 4.151, 5.567], [6.386, 8.562, 10.899], [1.507, 3.139, 5.953], [9.418, 0.23, 5.784], [1.612, 8.184, 9.646], [2.141, 4.634, 5.714], [0.182, 6.115, 5.776], [6.147, 3.342, 10.015], [10.441, 2.784, 5.621], [6.279, 2.517, 5.758], [1.749, 6.162, 6.106], [7.219, 9.412, 6.636], [8.988, 1.961, 7.707], [3.982, 8.472, 13.558], [1.306, 2.97, 13.217], [2.459, 2.173, 5.056], [8.832, 9.543, 6.737], [7.031, 4.495, 12.234], [4.058, 7.722, 11.016], [9.987, 7.005, 10.842], [1.749, 7.846, 12.166], [9.32, 8.074, 6.341], [2.61, 7.685, 8.426], [4.846, 8.746, 6.097], [6.202, 2.205, 7.356], [6.778, 5.261, 6.558], [9.202, 9.929, 12.528], [9.443, 6.507, 6.712], [9.702, 1.406, 10.175], [3.456, 4.203, 13.724], [1.699, 2.822, 7.548], [9.465, 6.393, 8.344], [7.808, 2.2, 5.306], [0.645, 8.152, 10.968], [5.933, 6.04, 10.374], [3.26, 8.761, 5.874], [0.553, 4.776, 10.091], [5.09, 1.649, 5.041], [9.194, 1.832, 6.082], [3.057, 1.515, 9.623], [3.255, 8.586, 12.152], [9.324, 9.931, 8.235], [8.412, 4.938, 10.165], [3.969, 6.852, 8.74], [2.619, 8.9, 7.351], [6.53, 4.688, 8.058], [3.232, 1.443, 14.394], [2.9, 2.736, 13.378], [3.077, 2.262, 8.184], [6.088, 8.315, 7.003], [6.265, 6.781, 6.513], [9.811, 5.719, 9.792], [2.975, 10.115, 11.589], [3.602, 1.123, 5.526], [3.586, 2.237, 11.956], [8.343, 5.433, 6.213], [1.749, 6.509, 7.714], [7.754, 10.386, 11.956], [9.086, 8.727, 13.664], [5.746, 3.326, 8.435], [8.892, 0.849, 8.959], [5.319, 7.531, 9.927], [5.972, 8.356, 8.636], [3.092, 10.142, 5.023], [4.138, 3.494, 8.284], [1.341, 0.98, 18.409], [0.303, 8.002, 21.953], [0.352, 9.754, 23.908], [9.414, 9.964, 19.713], [1.718, 9.752, 22.433], [0.593, 8.198, 15.827], [6.696, 0.776, 18.202], [6.967, 2.745, 22.452], [10.48, 8.025, 19.755], [5.555, 1.0, 21.963], [9.992, 9.834, 15.209], [3.876, 4.348, 18.63], [9.558, 4.496, 23.544], [1.281, 8.266, 18.16], [8.41, 9.75, 23.973], [0.032, 4.454, 19.848], [1.328, 4.588, 18.338], [8.078, 4.495, 22.165], [9.419, 6.087, 19.746], [6.966, 6.246, 22.451], [3.153, 9.75, 23.967], [8.412, 6.249, 23.973], [1.717, 2.751, 22.43], [6.785, 9.67, 20.288], [5.322, 8.017, 19.846], [4.255, 6.276, 20.114], [9.707, 0.586, 13.551], [6.97, 9.747, 22.447], [1.433, 9.694, 20.296], [3.87, 1.441, 18.958], [5.596, 2.745, 23.924], [5.551, 4.495, 21.965], [1.716, 6.252, 22.433], [2.833, 8.002, 22.149], [9.203, 5.137, 17.067], [8.081, 7.997, 22.16], [9.557, 7.998, 23.543], [5.572, 4.628, 19.805], [6.768, 6.323, 20.224], [5.552, 7.991, 21.964], [8.411, 2.745, 23.977], [9.559, 0.999, 23.542], [5.597, 6.244, 23.924], [2.801, 9.938, 18.695], [0.301, 4.501, 21.952], [5.591, 0.919, 19.846], [3.227, 10.416, 16.687], [8.691, 10.34, 16.623], [0.354, 2.751, 23.909], [2.507, 2.815, 18.444], [6.352, 2.772, 20.308], [4.3, 4.499, 23.545], [5.596, 9.748, 23.914], [2.778, 6.179, 18.724], [1.439, 6.391, 20.236], [2.835, 1.0, 22.147], [9.535, 2.741, 19.384], [4.3, 7.998, 23.545], [4.269, 9.78, 20.082], [6.536, 8.063, 18.152], [0.096, 1.072, 19.907], [2.831, 4.504, 22.149], [0.353, 6.249, 23.91], [7.897, 9.627, 18.352], [0.306, 1.005, 21.951], [4.301, 0.998, 23.544], [2.388, 2.569, 16.508], [1.482, 2.794, 20.326], [8.084, 0.998, 22.157], [7.891, 6.326, 18.207], [3.154, 2.751, 23.96], [3.154, 6.252, 23.964], [7.412, 6.766, 13.139], [8.663, 5.63, 15.838], [7.615, 6.521, 16.079], [9.141, 7.987, 18.226], [3.792, 8.042, 18.393], [10.289, 9.463, 11.399], [2.967, 4.927, 10.844], [9.559, 2.938, 11.999], [2.286, 6.73, 16.708], [4.618, 8.311, 15.828], [1.344, 7.741, 16.822], [9.108, 5.202, 14.654], [6.722, 4.645, 18.205], [5.286, 0.49, 10.874], [8.108, 2.685, 17.12], [1.266, 4.874, 15.039], [0.961, 0.56, 15.581]]}, "structure_after_r2SCAN": {"cell_angstrom": [10.5, 10.5, 29.0], "elements": "O Si Si O O Si Si O O Si O O O O O O Si Si O O O O O Si O O O O O Si O O Si Si Si O O O O O Si O Si O O Si O Si O O O O O O Si Si Si O Si O Si O O O O O Si Si Si O O O O O O O Hf O O Hf Hf O Hf O Hf O O Hf O O O Hf O O Hf O Hf O O Hf O O O O Hf O O O Hf Hf O O O Hf O Hf O Hf O O O Hf O Hf O Hf O O O Hf O O Hf O O Hf O Hf O O O Hf O O Ba B O O O O Ba Ba O Ba B O O O Ba Ba O", "tags": "01110110100100100000110011110000010110001101001101000110001101001101100012212112121121211212222111121122221221122221211121122112121112212211212211111111111111111", "positions_angstrom": [[3.617, 1.126, 7.157], [2.295, 2.02, 15.606], [6.635, 10.274, 10.678], [7.285, 0.432, 9.352], [2.63, 7.328, 5.33], [6.842, 4.78, 10.736], [3.674, 1.027, 11.002], [6.095, 4.151, 5.567], [6.363, 8.664, 10.912], [1.507, 3.139, 5.953], [9.418, 0.23, 5.784], [1.576, 8.172, 9.62], [2.141, 4.634, 5.714], [0.182, 6.115, 5.776], [6.104, 3.429, 10.047], [10.441, 2.784, 5.621], [6.279, 2.517, 5.758], [1.749, 6.162, 6.106], [7.219, 9.412, 6.636], [8.988, 1.961, 7.707], [3.833, 8.495, 13.563], [1.41, 3.632, 13.057], [2.459, 2.173, 5.056], [8.832, 9.543, 6.737], [7.129, 4.649, 12.294], [4.013, 7.896, 10.953], [9.96, 6.992, 10.876], [1.69, 7.92, 12.133], [9.32, 8.074, 6.341], [2.61, 7.685, 8.426], [4.846, 8.746, 6.097], [6.202, 2.205, 7.356], [6.778, 5.261, 6.558], [9.227, 10.229, 12.306], [9.443, 6.507, 6.712], [9.603, 1.345, 10.23], [3.713, 4.665, 13.174], [1.699, 2.822, 7.548], [9.465, 6.393, 8.344], [7.808, 2.2, 5.306], [0.59, 8.178, 10.911], [5.912, 6.123, 10.426], [3.26, 8.761, 5.874], [0.498, 4.78, 10.028], [5.09, 1.649, 5.041], [9.194, 1.832, 6.082], [2.977, 1.489, 9.592], [3.2, 8.685, 12.12], [9.324, 9.931, 8.235], [8.356, 4.986, 10.131], [3.969, 6.852, 8.74], [2.619, 8.9, 7.351], [6.53, 4.688, 8.058], [3.254, 2.108, 14.3], [2.973, 3.247, 13.133], [3.077, 2.262, 8.184], [6.088, 8.315, 7.003], [6.265, 6.781, 6.513], [9.764, 5.735, 9.775], [2.914, 10.244, 11.665], [3.602, 1.123, 5.526], [3.511, 2.415, 11.815], [8.343, 5.433, 6.213], [1.749, 6.509, 7.714], [7.688, 10.563, 11.896], [9.084, 9.222, 13.62], [5.746, 3.326, 8.435], [8.853, 0.846, 8.946], [5.324, 7.604, 9.95], [5.972, 8.356, 8.636], [3.092, 10.142, 5.023], [4.138, 3.494, 8.284], [1.28, 2.1, 18.161], [0.207, 9.16, 21.666], [0.255, 10.911, 23.621], [9.357, 11.134, 19.37], [1.621, 10.909, 22.146], [0.638, 9.081, 15.567], [6.647, 1.898, 17.902], [6.87, 3.902, 22.165], [10.438, 9.149, 19.497], [5.459, 2.157, 21.676], [9.937, 10.595, 14.987], [3.838, 5.428, 18.371], [9.462, 5.654, 23.257], [1.282, 9.187, 17.905], [8.314, 10.907, 23.686], [-0.087, 5.62, 19.427], [1.348, 5.715, 18.056], [7.981, 5.652, 21.878], [9.345, 7.311, 19.675], [6.87, 7.404, 22.164], [3.057, 10.907, 23.681], [8.316, 7.407, 23.686], [1.621, 3.908, 22.144], [6.728, 10.807, 19.998], [5.274, 9.16, 19.563], [4.208, 7.408, 19.842], [9.858, 0.971, 13.149], [6.873, 10.904, 22.16], [1.349, 10.801, 20.027], [3.808, 2.551, 18.688], [5.5, 3.903, 23.637], [5.454, 5.652, 21.678], [1.62, 7.409, 22.146], [2.736, 9.16, 21.862], [9.329, 6.106, 17.358], [7.984, 9.154, 21.873], [9.46, 9.156, 23.256], [5.495, 5.745, 19.518], [6.698, 7.468, 19.968], [5.456, 9.148, 21.678], [8.315, 3.902, 23.69], [9.462, 2.156, 23.255], [5.501, 7.401, 23.637], [2.747, 11.046, 18.513], [0.204, 5.658, 21.665], [5.542, 2.058, 19.551], [3.077, 11.395, 16.533], [8.54, 11.286, 16.233], [0.257, 3.909, 23.622], [2.437, 3.926, 18.142], [6.288, 3.906, 20.029], [4.203, 5.657, 23.259], [5.499, 10.905, 23.627], [2.74, 7.296, 18.473], [1.379, 7.509, 19.972], [2.738, 2.157, 21.86], [9.424, 3.858, 19.095], [4.203, 9.156, 23.259], [4.228, 10.921, 19.866], [6.504, 9.161, 17.861], [0.001, 2.25, 19.621], [2.734, 5.661, 21.862], [0.256, 7.407, 23.623], [7.844, 10.738, 18.04], [0.209, 2.162, 21.664], [4.204, 2.156, 23.257], [2.321, 3.559, 16.21], [1.374, 3.963, 20.022], [7.987, 2.155, 21.87], [7.871, 7.445, 18.115], [3.058, 3.908, 23.673], [3.058, 7.41, 23.678], [7.623, 7.053, 13.11], [8.992, 6.474, 15.993], [7.95, 7.383, 15.981], [9.11, 9.103, 17.976], [3.777, 9.196, 18.142], [10.23, 9.489, 11.254], [3.003, 5.007, 10.5], [9.705, 3.193, 11.836], [2.41, 7.74, 16.431], [4.639, 9.572, 15.575], [1.413, 8.682, 16.565], [9.469, 5.811, 14.939], [6.644, 5.805, 17.938], [5.222, 0.581, 10.876], [8.008, 3.797, 16.752], [1.721, 5.978, 14.368], [0.797, 1.49, 15.393]]}, "run_times": ["melt and quench of 2 cells with the learned potential PET-MAD, 64 runs (161 atoms): 2,412 to 5,776 s each on 4 vCPUs (AMD EPYC, Intel Xeon).", "r²SCAN relaxation, 127 runs (161 atoms): 145 to 1,361 s each on 16 vCPUs (AMD EPYC, Intel Xeon).", "HSE06 single point, 4 runs (161 atoms): 415 to 1,049 s each on 16 vCPUs (AMD EPYC, Intel Xeon)."]}